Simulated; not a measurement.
{"material": "amorphous Sn₄₈Zn₃₄W₁₈ oxide", "nominal_atomic_percent": {"O": 64.79, "Sn": 16.9, "W": 6.34, "Zn": 11.97}, "how_its_cells_were_made": "The learned potential PET-MAD-S 1.6 cooled 6 melts of about 100 atoms (starting temperature 3100 to 3900 K) at 67 to 86 K/ps, with its pressure corrected to DFT's, to 45% of their starting temperature, and then to 300 K in a few ps. VASP, in r²SCAN+rVV10 without spin, then relaxed each glass's atoms and volume at 0 K. Springs kept the hot anions from pairing. So fast a quench leaves more disorder than a real glass has, and the composition may really crystallise or unmix.", "cell": "Number 5 of 6. One cell's values scatter about the glass's.", "atoms_in_the_cell": {"O": 67, "Sn": 17, "W": 7, "Zn": 12}, "structure": {"method": "A learned potential's quench, last relaxed in r²SCAN+rVV10 by our DFT code.", "cubic_cell_side_angstrom": 11.07, "positions_angstrom": {"O": [[3.64, 7.01, 0.96], [1.83, 5.11, 2.88], [0.04, 5.99, 9.18], [3.42, 2.03, 8.67], [2.46, 4.14, 11.03], [9.6, 6.38, 7.2], [7.16, 5.43, 7.7], [9.67, 3.81, 9.15], [6.32, 10.09, 10.98], [5.42, 2.85, 6.59], [10.31, 5.37, 3.66], [8.46, 0.54, 1.75], [6.45, 7.46, 0.41], [5.02, 6.71, 9.45], [7.78, 5.19, 10.75], [9.79, 9.25, 3.63], [0.35, 10.56, 1.69], [4.99, 8.69, 5.96], [7.51, 7.76, 5.33], [8.57, 1.44, 4.54], [0.22, 10.94, 5.07], [2.58, 9.29, 4.79], [7.71, 9.1, 2.05], [4.09, 2.96, 1.61], [3.33, 3.36, 4.53], [3.1, 10.4, 7.32], [1.5, 8.89, 10.74], [7.97, 2.53, 7.41], [0.06, 3.1, 5.06], [10.8, 8.7, 8.56], [8.92, 7.44, 9.84], [5.3, 0.47, 2.14], [9.35, 9.91, 10.75], [1.16, 5.6, 6.29], [10.41, 4.79, 0.66], [4.01, 9.53, 9.91], [5.14, 4.11, 9.91], [5.74, 11.03, 6.9], [5.6, 5.13, 4.8], [8.39, 0.31, 8.88], [2.12, 1.37, 3.04], [1.22, 3.4, 8.53], [0.11, 2.33, 10.91], [5.28, 1.31, 10.26], [2.0, 1.6, 6.37], [1.33, 0.19, 8.99], [1.88, 7.68, 7.96], [10.62, 2.38, 2.37], [8.36, 2.12, 10.51], [2.79, 1.03, 0.26], [4.19, 0.46, 4.75], [6.02, 2.33, 3.88], [7.27, 10.19, 4.42], [8.77, 9.89, 6.73], [8.19, 3.44, 2.37], [3.36, 9.69, 1.59], [5.47, 8.1, 3.31], [7.71, 6.48, 2.82], [10.59, 1.59, 7.81], [1.18, 6.56, 0.42], [7.06, 8.78, 8.39], [3.81, 5.09, 6.99], [0.16, 8.06, 5.77], [8.07, 4.25, 4.96], [10.04, 7.66, 1.24], [1.35, 7.91, 2.64], [5.36, 5.15, 1.86]], "Sn": [[10.95, 7.67, 10.35], [0.68, 4.34, 10.2], [8.72, 5.62, 8.92], [9.38, 10.67, 5.01], [4.5, 10.87, 0.34], [5.78, 5.61, 0.01], [6.8, 9.41, 6.44], [9.6, 9.77, 1.67], [0.22, 6.07, 2.12], [9.59, 3.45, 3.91], [9.41, 3.02, 0.85], [3.86, 2.74, 10.64], [5.74, 8.48, 9.92], [4.08, 1.8, 3.21], [8.98, 9.43, 8.81], [7.06, 0.78, 3.13], [1.06, 1.28, 1.34]], "W": [[0.44, 6.98, 7.12], [4.5, 4.1, 5.71], [2.42, 8.22, 1.18], [9.09, 2.05, 8.64], [3.82, 10.07, 5.75], [1.67, 1.69, 8.09], [7.16, 8.08, 3.45]], "Zn": [[8.27, 6.9, 0.75], [0.73, 9.17, 4.2], [5.1, 0.98, 8.31], [8.06, 5.92, 5.97], [7.16, 2.64, 5.64], [3.41, 4.83, 1.9], [6.75, 4.64, 3.13], [7.72, 0.29, 10.9], [1.06, 1.52, 4.66], [5.31, 5.25, 8.24], [2.22, 9.44, 8.86], [1.16, 4.65, 4.63]]}}, "density": {"method": "The volume that VASP's r²SCAN+rVV10 gave after the learned potential's quench.", "known_error": "It was 4% from the measured density (root mean square) in 45 oxide glasses and dense films.", "g_per_cm3": 6.32}, "thermal_conductivity": {"method": "Calculated by the harmonic theory of Allen and Feldman, in r²SCAN+rVV10 without spin, by our plane-wave PAW DFT code. That relaxed the cell's atoms again at its volume, to 0.003 eV/Å, and found its force constants by perturbation theory, at 500 eV and Γ. They were interpolated to 4×4×4 wavevectors, with the long-ranged forces of the Born charges. A mode's diffusivity sums its couplings to the others by the heat flux, and we gave that sum's delta function a Gaussian's standard deviation of 1 meV, which is four spacings of the lower half of the modes. The modes have Bose–Einstein statistics, and the structure is frozen at every temperature. Anharmonicity, the long free paths of sound waves, any electrons' heat and a film's interfaces are left out.", "known_error": "It usually reads low, and it failed its check on films. For about 55 bulk oxide glasses at room temperature, it gave a median 0.8 of the measured value, and 0.65 to 1.1 for eight in ten. About a quarter of those were measured as diffusivities, which we multiplied by our own heat capacities. For 19 oxide and nitride films the median was 0.8 too, but that range was 0.5 to 1.6, and it predicted the changes between one laboratory's films no better than assuming none. In–Zn and In–Ga–Zn oxides read 0.45 to 0.75, and no oxide of Hf or Zr could be checked. Other temperatures are nearly unchecked, and the cold values can be much lower still, as Si₃N₄'s was at 100 K.", "at_300_k_w_per_m_k": 0.637, "along_x_y_and_z_at_300_k_w_per_m_k": [0.652, 0.605, 0.654], "by_temperature_w_per_m_k": {"100 K": 0.372, "150 K": 0.481, "200 K": 0.553, "250 K": 0.602, "300 K": 0.637, "400 K": 0.68, "500 K": 0.704, "600 K": 0.718}}, "dielectric_response": {"method": "Perturbation theory in r²SCAN+rVV10 by our DFT code, on a shifted 2×2×2 mesh, with the ions' part from the harmonic modes at Γ. One soft mode can dominate that part in a cell.", "known_error": "These weren't themselves checked against measurements. In 356 oxide cells both constants were a median 2% above those of a method in VASP, whose static constant erred by about 25% against measured oxides. That one was 1.6 to 1.8 times too high for five of nine films with much La or Zr, and only 0.4 to 0.6 of the four highest measured constants, those of Nb₂O₅, SrTa₂O₆, LaLuO₃ and a bismuth borate.", "electronic_dielectric_constant": 3.96, "static_dielectric_constant": 15.1, "mean_born_charges_e": {"O": -1.95, "Sn": 4.01, "W": 4.84, "Zn": 2.36}}, "run_times": ["r²SCAN+rVV10 relaxation, perturbation theory with a field and Allen–Feldman sums in our DFT code (103 atoms): 690 s on 16 vCPUs (AMD EPYC)."]}